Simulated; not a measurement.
{"formula": "ScCo3Al2", "space_group": "P-3m1", "property": "relaxed structure and formation energy", "method": {"name": "r²SCAN", "program": "dft", "known_error": "On magnetic metals in our tests, it missed measured formation enthalpies by 0.08 eV per atom and volumes by 2% on average. Its competing phases and elements may have used one too. Put on one zero, their energies agreed within 0.13 meV per atom in nine of ten, but about one magnetic run in fifty ended in another state."}, "notes": ["A learned potential took the relaxation's first steps, and DFT finished it. No distortion of lower symmetry was looked for, except any that an order of spins or orbitals brings, so the crystal may be unstable against one.", "The hull is built from a list of measured and predicted phases of these elements, in the same method. Most of those were relaxed by a learned potential and then loosely by DFT, which in a few left the potential's cell as it was.", "In our tests the cohesive energies of 22 transition metals missed by 0.4 eV per atom on average, and a compound carries its elements' errors in proportion.", "The states at the Fermi level are averaged over about 0.1 eV.", "A label such as Co1 counts that element's sites, in the structure's order.", "Our list of phases has no other structure of this formula, so none was compared.", "r²SCAN puts the magnetic metals Cr, Fe and Co too low in energy beside many of their compounds, so one that has been made can seem unstable, most of all where that element is among its competing phases. In our tests, the formation energies of CoSb, Co₂P, Zr₂Co, HfCo₂, FeGe, FeSi and Cr₃Si lay about 0.1 to 0.2 eV per atom above measured ones, but those of Pt's alloys with Cr or Fe (CrPt₃, FePt, FePt₃ and Fe₃Pt) lay about as far below."], "caution": "Some of these results are doubtful; see the notes after them.", "structure": {"cell": {"a": 4.137, "c": 10.18}, "sites": [["Sc", "2d", "1/3", "2/3", 0.1695], ["Co", "2c", 0, 0, 0.2613], ["Co", "2d", "1/3", "2/3", 0.4231], ["Co", "2d", "1/3", "2/3", 0.9145], ["Al", "1a", 0, 0, 0], ["Al", "1b", 0, 0, 0.5], ["Al", "2d", "1/3", "2/3", 0.6616]], "relaxed_in": "r²SCAN", "before_relaxation": {"source": "a calculated one from the Alexandria database", "space_group": "P-3m1", "cell": {"a": 4.154, "c": 10.22}, "sites": [["Sc", "2d", "1/3", "2/3", 0.1694], ["Co", "2c", 0, 0, 0.261], ["Co", "2d", "1/3", "2/3", 0.4232], ["Co", "2d", "1/3", "2/3", 0.9151], ["Al", "1a", 0, 0, 0], ["Al", "1b", 0, 0, 0.5], ["Al", "2d", "1/3", "2/3", 0.6624]]}}, "values": {"formation_energy_eV_per_atom": -0.439, "energy_above_hull_meV_per_atom": 21, "cohesive_energy_eV_per_atom": 4.67, "band_gap_eV": 0.0, "states_at_fermi_level_per_eV_per_atom": 0.35, "unenhanced_sommerfeld_coefficient_mJ_per_K2_per_mol_of_atoms": 0.82, "density_g_per_cm3": 6.07, "volume_Å3_per_atom": 12.57, "magnetic_order": "antiferromagnetic", "kind_of_order_is_decided_in_this_method": true, "net_moment_μB_per_formula_unit": 0.0, "dimensions_of_bonding": 3, "is_polar": false, "nearest_neighbours_Å": {"Co–Al": 2.43, "Sc–Co": 2.54}, "neighbours": {"Sc": "8 Co at 2.54 to 2.60 Å and 6 Al (3 at 2.94 and 3 at 2.95 Å)", "Co1": "5 Al (1 at 2.43, 3 at 2.51 and 1 at 2.66 Å), 3 Sc at 2.56 Å and 6 Co (3 at 2.90 and 3 at 2.98 Å)", "Co2": "7 Al (1 at 2.43, 3 at 2.51 and 3 at 2.54 Å), 1 Sc at 2.58 Å and 6 Co (3 at 2.86 and 3 at 2.90 Å)", "Co3": "4 Sc (3 at 2.54 and 1 at 2.60 Å), 4 Al (3 at 2.54 and 1 at 2.57 Å) and 6 Co (3 at 2.96 and 3 at 2.98 Å)", "Al1": "8 Co (6 at 2.54 and 2 at 2.66 Å) and 6 Sc at 2.95 Å", "Al2": "8 Co (2 at 2.43 and 6 at 2.51 Å) and 6 Al at 2.90 Å", "Al3": "8 Co at 2.43 to 2.57 Å, 3 Al at 2.90 Å and 3 Sc at 2.94 Å"}, "lowest_mixture_of_other_formulas": [{"formula": "CoAl", "space_group": "Pm-3m", "share_of_atoms": 0.5, "formation_energy_eV_per_atom": -0.537, "structure_is_from": "the Materials Project"}, {"formula": "Sc2Co3Al", "space_group": "P6_3/mmc", "share_of_atoms": 0.5, "formation_energy_eV_per_atom": -0.382, "structure_is_from": "Alexandria"}], "energy_above_that_mixture_meV_per_atom": 21}, "notes_on_the_results": {"notes": ["The formation energy is relative to hcp Sc (ferromagnetic in r²SCAN, unlike the real metal; the moments lower it by about 40 meV per atom), ferromagnetic fcc Co (lower in r²SCAN than its usual form) and fcc Al.", "The relaxed crystal is itself among the listed phases, one from Alexandria.", "Only some starts reach its moments, and DFT often gives such a metal moments that the real one lacks, so this one's may not be real.", "In its magnetic order, a distortion strains the crystal by up to 1.0%, which is averaged out in the structure that is given."]}, "run_times": {"relaxation_and_ground_state": ["The learned potential PET-OMat, first guess at the structure, which DFT may not use (12 atoms): 9 s on 4 vCPUs (AMD EPYC).", "r²SCAN single point, 4 runs (12 atoms): from 12 s (72 k-points, spin-polarised) to 22 s (576 k-points) on 4 vCPUs (AMD EPYC), summing to 64 s.", "r²SCAN single point, 26 runs: from 9 s (12 atoms, 400 k-points, spin-polarised, light settings) to 64 s (24 atoms, 200 k-points, spin-polarised, light settings) on 16 vCPUs (AMD EPYC), summing to 11 min.", "r²SCAN relaxation, 7 runs (spin-polarised): from 24 s (12 atoms, 243 k-points, 6 steps) to 53 s (24 atoms, 150 k-points, 6 steps) on 16 vCPUs (AMD EPYC), summing to 4.2 min.", "r²SCAN single point, 3 runs (24 atoms, 200 k-points, spin-polarised, light settings): 74 s to 2.9 min each on 16 vCPUs (AMD EPYC), summing to 6.3 min.", "r²SCAN single point with band energies (24 atoms, 288 k-points, bands at 232 k-points, spin-polarised): 89 s on 16 vCPUs (AMD EPYC).", "Together these used 6.1 vCPU-hours."]}}